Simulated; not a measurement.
{"formula": "PrTm3S6", "space_group": "P2_1/m", "property": "band gap", "method": {"name": "HSE06, without phonons or spin–orbit coupling", "program": "our DFT code", "known_error": "In our tests on six semiconductors with 4f electrons in the core, HSE06's gap was narrower than the measured one, mostly an edge of absorption, by 0.35 eV on average and by up to 0.6."}, "notes": ["Real 4f levels can lie within the gap, and absorb light below it.", "The remaining notes are on the crystal's structure and ground state.", "Pr and Tm are calculated as trivalent, with their 4f electrons held in the core, so those moments and levels are left out. Their PAW files are pslibrary's, regenerated with an added f projector that was set by agreement with VASP.", "Tm's empty 4f level may really lie below the conduction band, and narrow the gap."], "structure": {"cell": {"a": 10.973, "b": 3.949, "c": 11.239, "beta": 108.91}, "sites": [["Pr", "2e", 0.0505, 0.25, 0.1965], ["Tm", "2e", 0.1616, 0.25, 0.5877], ["Tm", "2e", 0.4436, 0.25, 0.3333], ["Tm", "2e", 0.6792, 0.25, 0.0015], ["S", "2e", 0.121, 0.25, 0.9638], ["S", "2e", 0.3933, 0.25, 0.5571], ["S", "2e", 0.4777, 0.25, 0.1115], ["S", "2e", 0.731, 0.25, 0.7706], ["S", "2e", 0.8009, 0.25, 0.2514], ["S", "2e", 0.9182, 0.25, 0.5914]], "relaxed_in": "r²SCAN", "starting_structure": "a calculated one from the Materials Project"}, "values": {"band_gap_eV": 1.77, "gap_type": "direct", "valence_top_at": "Γ", "conduction_bottom_at": "Γ", "least_direct_gap_eV": 1.77}, "ground_state": {"method": "r²SCAN", "program": "our DFT code", "energy_above_hull_meV_per_atom": 0, "band_gap_eV": 1.31, "magnetic_order_without_4f_moments": "none"}, "run_times": {"this_property": ["Our DFT code, HSE06 single point with band energies (20 atoms, 48 k-points, bands at 2 k-points): 3.6 min on 32 vCPUs (AMD EPYC)."]}}